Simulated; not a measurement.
{"formula": "La3Cu2Al7", "space_group": "R-3m", "property": "optical response and colour of a metal", "method": {"name": "r²SCAN", "program": "dft", "known_error": "In our tests on 21 metals, its reflectance near 633 nm missed the measured one by 4 percentage points in the median, but by 19 to 28 in copper, TiN and AuAl₂, and in an earlier test by 38 in VN."}, "notes": ["The spectrum is that of independent particles, without local fields or spin–orbit coupling. The free electrons' damping isn't calculated, but taken as 0.1 eV. The transitions between bands are smeared by 0.1 eV, and their lifetimes, which would smooth peaks and dips, are left out.", "A reflectance is a flat surface's at normal incidence, and the colour is that of its mirror reflection in daylight. They and ε are means over polarisations. The film is free-standing and has that mean ε, and the sunlight is AM1.5G. The sphere is far smaller than the wavelength, and a value for a range is a mean over photon energy.", "r²SCAN misplaces the f levels of La, so the transitions from or to them are unreliable.", "The lowest plasmon is taken as the first energy at which ε₁ rises through zero with an ε₂ under 2, or under 5 if that zero is sharp. The strongest peak of energy loss can lie far higher. Over 8 eV ε₁ often grazes zero, so the plasmon can be many eV wide, and another zero could have counted. Its energy hasn't been tested against measurement."], "values": {"unscreened_plasma_energy_of_free_electrons_eV": 3.55, "least_unscreened_plasma_energy_over_polarisations_eV": 3.2, "polarisation_of_plasmon_and_onset": "across c", "lowest_plasmon_eV": 13.3, "interband_onset_eV": null, "reflectance_percent": {"450 nm": 62, "550 nm": 63, "633 nm": 63, "650 nm": 63}, "permittivity_at_633_nm": {"ε1": -4.3, "ε2": 33}, "interband_ε2": {"0.5 eV": 46, "0.75 eV": 38, "1 eV": 41, "1.25 eV": 38, "1.5 eV": 38, "2 eV": 31, "3 eV": 15, "5 eV": 9.7}, "plasmonic_quality_−ε1/ε2_at_633_nm": 0.13, "colour_CIELAB": {"L*": 84, "a*": -1, "b*": 1, "C*": 2}, "sunlight_absorbed_by_an_opaque_piece_percent": 37, "daylight_through_a_10_nm_film_percent": 15, "width_of_hyperbolic_range_eV": 0.0, "absorption_of_a_small_sphere_in_water_um2_per_um3": {"400 to 700 nm": 12, "700 to 1350 nm": 3.5}, "mean_interband_ε2_from_800_to_2500_nm": 39}, "structure": {"cell": {"a": 5.638, "c": 26.174}, "sites": [["La", "3a", 0, 0, 0], ["La", "6c", 0, 0, 0.1428], ["Cu", "6c", 0, 0, 0.3357], ["Al", "3b", 0, 0, 0.5], ["Al", "18h", 0.1639, 0.8361, 0.2572]], "relaxed_in": "r²SCAN", "starting_structure": "a calculated one from the Open Quantum Materials Database"}, "ground_state": {"method": "r²SCAN", "program": "dft", "energy_above_hull_meV_per_atom": 0, "magnetic_order": "none"}, "notes_on_the_results": {"notes": ["The free electrons' plasma energy is 3.55 eV (3.7 across c and 3.2 along c). The plasmon is given for light polarised across c, where the crystal conducts best. That polarisation's ε₁ first rises through zero at 0.70 eV, but with an ε₂ of 41 that is too damped to count as a plasmon. The lowest zero that is sharp, or has little loss, is the plasmon at 13.30 eV.", "For light polarised across c, the ε₂ of the transitions between bands is already over 1 at 0.3 eV, the lowest energy that is looked at, so no onset is given. A clear window, in which it stays under 1 just above the plasmon, is looked for only where the plasmon lies under 5 eV.", "At 633 nm, depending on the polarisation, it reflects 62% across c and 66% along c, a contrast of 5 points by the unrounded values.", "The absorption of a small sphere of it in water has no strong, clear peak between 0.5 and 5 eV, but rises to 55 μm² per μm³ by 5 eV. The sphere's plasmon needs ε₁ near −3.5 and a small ε₂.", "From 0.58 eV to 0.70 eV, ε₁ is negative for one polarisation and positive for another, and that is the widest of several such stretches. But to count as hyperbolic it has to be larger in size than ε₂ in both, and no such range is 0.05 eV wide. Within that stretch it comes nearest at 0.62 eV, where ε is −9.4 + 45i across c and 7.9 + 39i along c."]}, "run_times": {"this_property": ["r²SCAN single point with independent-particle optics (12 atoms, 256 k-points, 154 bands, k·p interpolation between the k-points): 81 s on 4 vCPUs (AMD EPYC)."]}}